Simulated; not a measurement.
{"film": "amorphous Ga–Zn oxide (Ga:Zn = 1:2)", "defect": "one added H", "method": "Plane-wave PAW DFT in VASP 6.6.1, with the potentials In_d, Ga_d_GW, Zn, O and H, at 450 eV, in a periodic amorphous cell of about 72 metal atoms, made self-consistent at the one k-point (¼, ¼, ¼). Each run begins with a rough one in PBEsol, which in a charged cell gives a BRMIX warning, as it starts from neutral atoms. Every run is a single point at a structure that r²SCAN relaxed in our DFT code, in a cell that a learned potential had quenched. A defect's structure is a minimum from a search about one site. It needn't be the lowest there, nor its charge the stable one. The cell has one defect for about 100 O, and a uniform background cancels any charge. Its O are matched to the perfect film's by the least movement, which also names any vacant site, and a distance from the defect is from the nearest of that site and its H. r²SCAN and LAK are meta-GGAs, and HSE06 is a screened hybrid. A quadrupole coupling, as NMR sees it, is C_Q = eQV_zz/h, where V_zz is the largest principal value in size of the electric field gradient at the nucleus, with the atoms at rest and no spin. η is that tensor's asymmetry, from 0 to 1, and near 1 the sign of C_Q means little. Q is 2.85783 for ²H, −25.58 for ¹⁷O, 772 for ¹¹⁵In, 107 for ⁷¹Ga and 122 for ⁶⁷Zn, in mb (Pyykkö, Mol. Phys. 116, 1328, 2018), the last good to 8%. The cores are frozen, so their polarisation is left out. The atoms described are any H, any hydroxyl's O, the nearest metal to any H on metal and, where electrons are trapped, the nearby metal or pair of metals whose spheres gain most s electrons in r²SCAN. Beside an H, those must also match the metals that hold the electrons in our DFT code. If that leaves no O or no metal, the most changed one is added, which is that within 4 Å whose 1s level the defect moves most, up or down. In, Ga and Zn count as bonded to O within 2.65, 2.35 and 2.5 Å, and to H within 2.45, 2.2 and 2.25, and H to O within 1.3.", "film's_making": "The film is modelled by 7 cubic, periodic and stoichiometric cells of 156 atoms, with no surface and no hydrogen of their own. A learned potential cooled each from a melt, at 30 K/ps from 1,900 to 700 K, at no pressure. Most compositions were cooled more slowly, but those like this one then tend to crystallise. 1 more of this film's cells was dropped for beginning to crystallise. r²SCAN relaxed the cells to zero pressure, though a cube keeps a shear stress of about 1 GPa, and aged them: it put a vacancy (neutral, and +2) or a proton at each O, or a hydride beside each metal atom, relaxed, undid that and relaxed again, and kept any form that was over 0.04 eV lower with no O–O or metal–metal bond. A wider search can still find lower ones. A sputtered or ALD film isn't made so, and its structure may differ.", "known_errors": "Against PySCF's r²SCAN with all electrons in 11 small molecules, the gradients at In, Ga and Zn were on average 10 to 12% too small with the usual potentials, and 2 to 4% with semicore ones, which free the next s and p shells. With either they were about 4% too small at O, and 3% too large at H. In four cells of amorphous InGaZnO₄, semicore potentials raised In's by 10%, Ga's by 9% and Zn's by 4%. No value here is corrected for that. In five defects' cells with the usual potentials, a cutoff of 600 eV or four k-points moved an element's in r²SCAN by under 1% on average. No larger cell was tried, and no second code has repeated a film.", "lab_check": "Against seven measured couplings of Zn, Ga and O in crystalline oxides and hydroxides, r²SCAN's median miss was 20%, which misses our bar of 15%, LAK's 20% and HSE06's 18%. r²SCAN's were 20 to 26% too small at three Ga, 43% at the one Zn, and up to 17% too large at three O. With semicore potentials, which we tried afterwards, its median miss was 18%. We found none at In or H, or in a film.", "series": "Quadrupole couplings: added H atoms in amorphous Ga–Zn oxide (Ga:Zn = 1:2)", "cell": {"name": "cell 1, site 117", "atoms_with_no_defect": "Ga24 Zn48 O84", "side_Å": 12.56, "film's_density_g/cm³": 5.14}, "charge": "+1", "hydrogen_is": "a hydroxyl", "atoms_within_4_Å_of_the_defect_or_described_below,_by_their_numbers_in_this_cell,_xyz_in_Å": "H 156: 0.00 0.00 0.00; O 99: -0.34 -0.92 -0.09; O 88: 0.15 1.69 -0.30; Ga 16: 0.16 -1.52 -1.80; Zn 45: -1.65 -1.08 1.40; Zn 55: -0.60 1.29 -1.98; O 117: 0.78 0.05 -2.55; Zn 33: 1.45 -1.42 1.81; O 106: -1.92 0.86 1.74; O 94: 2.65 -1.06 0.35; Zn 51: -0.65 2.59 1.20; O 134: -0.24 -1.09 2.78; Ga 9: 1.76 2.60 -0.48; O 74: 1.29 -2.92 -1.52; O 83: -1.44 -2.03 -2.57; Zn 67: -1.11 0.70 3.59; O 89: -2.16 0.99 -3.00; Ga 7: -3.27 1.82 0.94; O 112: -3.02 -2.36 0.65; Zn 42: 3.88 0.33 0.48; O 85: 2.12 2.48 -2.31", "about_this_form": ["The film doesn't go back once this defect is undone, so its changes include a lasting rearrangement."], "nuclei": [{"nucleus": "²H of atom 156", "is": "a hydroxyl's H", "neighbours_(and_how_many_O_each_metal_has)": "nearest O at 0.989 and 1.73 Å; its O has Ga at 1.88 Å (4 O), Zn at 1.99 Å (4 O)", "C_Q_MHz": {"r²SCAN": 0.218, "LAK": 0.217, "HSE06": 0.219}, "η": {"r²SCAN": 0.1, "LAK": 0.11, "HSE06": 0.1}}, {"nucleus": "¹⁷O of atom 99", "is": "a hydroxyl's O", "neighbours_(and_how_many_O_each_metal_has)": "Ga at 1.88 Å (4 O), Zn at 1.99 Å (4 O); H at 0.989 Å", "from_the_defect_Å": 0.99, "in_the_perfect_film": "Ga at 1.88 Å (4 O), Zn at 1.92 Å (4 O), Zn at 2.05 Å (4 O), Zn at 2.18 Å (5 O)", "moved_from_there_Å": 1.06, "in_the_perfect_film_in_r²SCAN": {"C_Q_MHz": -2.32, "η": 0.54}, "C_Q_MHz": {"r²SCAN": 5.56, "LAK": 5.45, "HSE06": 5.74}, "η": {"r²SCAN": 0.79, "LAK": 0.92, "HSE06": 0.76}}, {"nucleus": "⁶⁷Zn of atom 55", "is": "the most changed metal within 4 Å", "neighbours": "O at 1.88, 1.89 and 1.93 Å; nearest metal Ga at 2.91 Å", "from_the_defect_Å": 2.44, "in_the_perfect_film": "O at 1.87, 1.97, 2.00 and 2.05 Å; nearest metal Ga at 2.65 Å", "moved_from_there_Å": 0.63, "in_the_perfect_film_in_r²SCAN": {"C_Q_MHz": -22.7, "η": 0.23}, "C_Q_MHz": {"r²SCAN": 50.1, "LAK": 50.7, "HSE06": 50.9}, "η": {"r²SCAN": 0.37, "LAK": 0.36, "HSE06": 0.41}}], "other_atoms_within_4_Å": {"columns": "the atom (and its neighbours), its distance from the defect in Å, C_Q in MHz in the perfect film in r²SCAN, the same here in r²SCAN, LAK and HSE06, and η here in r²SCAN", "rows": ["O 88 (GaZn2) 1.73 4.42 3.60 3.43 3.70 0.65", "Ga 16 (4 O) 2.36 15.5 12.6 12.7 13.2 0.71", "Zn 45 (4 O) 2.42 -19.9 -11.9 -12.2 -12.7 0.58", "O 117 (Ga2Zn) 2.66 -5.49 5.88 5.58 6.06 0.74", "Zn 33 (4 O) 2.72 36.8 30.8 31.4 31.4 0.86", "O 106 (GaZn3) 2.73 -3.37 3.55 3.39 3.67 0.81", "O 94 (Zn3) 2.87 5.02 4.91 4.52 5.10 0.31", "Zn 51 (5 O) 2.93 -32.5 -29.1 -29.4 -30.2 0.51", "O 134 (Zn4) 2.99 3.28 2.52 2.29 2.67 0.46", "Ga 9 (4 O) 3.17 -25.3 25.6 25.6 26.4 0.74", "O 74 (Ga2Zn) 3.54 4.88 4.62 4.36 4.78 0.63", "O 83 (GaZn3) 3.58 -1.76 -2.70 -2.57 -2.77 0.80", "Zn 67 (4 O) 3.82 31.2 30.0 30.8 30.2 0.34", "O 89 (GaZn3) 3.83 2.06 -2.89 -2.82 -2.94 0.55", "Ga 7 (4 O) 3.85 -8.0 -7.5 -7.5 -8.0 0.75", "O 112 (Ga2Zn2) 3.89 1.15 -0.57 -0.53 -0.57 0.57", "Zn 42 (4 O) 3.93 -24.7 -26.0 -26.2 -27.5 0.59", "O 85 (Ga3) 4.00 6.02 5.62 5.31 5.81 0.49"]}, "run_times": ["r²SCAN ground state, with core levels and field gradients, in VASP, 2 runs (156 to 157 atoms): 458 to 930 s each on 16 vCPUs (AMD EPYC, Intel Xeon).", "LAK ground state, with core levels and field gradients, in VASP (157 atoms): 488 s on 16 vCPUs (Intel Xeon).", "HSE06 ground state, with core levels and field gradients, in VASP (157 atoms): 2,877 s on 16 vCPUs (AMD EPYC)."]}